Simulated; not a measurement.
{"formula": "SrSe", "space_group": "Fm-3m", "property": "the electronic and static permittivities, Born charges and optical vibrations at Γ", "method": {"name": "the dielectric response, starting from the crystal as relaxed in PBE", "program": "our DFT code", "run_in": "PBE", "as_run": ["Our DFT code calculated the response to a field and the vibrations at Γ by perturbation theory in PBE, for the relaxed crystal. The k-mesh may be coarse for the vibrations. It wasn't refined further, since a small error in their forces would change the static permittivity by under 4%."], "by_quantity": ["birefringence: PBE, of the electrons alone, at long wavelengths; in size", "refractive index: PBE, of the electrons alone, at long wavelengths"], "in_general": "Perturbation theory gives the electronic permittivity and, except in most magnets, the Born charges. Where it can't take the ground state's functional, another stands in. Harmonic vibrations give the ions' part. Against measurements, r²SCAN's electronic permittivity was typically 5% off (HSE06's 2%), at worst 31% high or 66% low, and the top frequency 3%. Across 120 crystals, r²SCAN's static permittivity was typically 4% off below 20, and 21% above. Our DFT code gives the electrons' response and force constants. A repeat uses VASP. Our own scripts take slopes where runs give only forces or Berry phases, impose symmetry and sum rules, find the modes, and apply Gonze and Lee's formulas."}, "notes": ["Our DFT code calculated the response to a field and the vibrations at Γ by perturbation theory in PBE, for the relaxed crystal. The k-mesh may be coarse for the vibrations. It wasn't refined further, since a small error in their forces would change the static permittivity by under 4%."], "values": {"electronic_permittivity": 5.17, "static_permittivity": 11.9, "refractive_index": 2.273, "birefringence": 0, "lowest_optical_vibration_at_Γ_in_cm⁻¹": 127, "highest_vibration_at_Γ_without_the_longitudinal_shift_in_cm⁻¹": 127, "highest_vibration_at_Γ_with_the_longitudinal_shift_in_cm⁻¹": 193}, "structure": {"cell": {"a": 6.296}, "sites": [["Sr", "4a", 0, 0, 0], ["Se", "4b", 0.5, 0.5, 0.5]], "relaxed_in": "PBE", "starting_structure": "a measured one from the Crystallography Open Database"}, "notes_on_the_results": {"notes": ["Electronic permittivity ε∞, with the ions held: 5.17. Well below the gap and above the vibrations, the mean gives a refractive index of 2.273.", "Born charges in e, as means over directions: Sr +2.40, Se −2.40.", "Static permittivity, with the ions free and the cell held: 11.9. The ions' part comes from the vibration at 127 cm⁻¹, whose kinetic energy is 53% Se and 47% Sr.", "Optical vibrations at Γ, without the longitudinal shift, in cm⁻¹: 127* (×3). Those marked * are infrared-active. With the field that a long polar wave brings, the highest frequency in any direction is 193 cm⁻¹."]}, "run_times": {"this_calculation": ["Our DFT code, PBE DFPT Γ-point phonons, permittivity and Born charges with their ground state (2 atoms, 6×6×6 k-mesh, 6×6×6 k-mesh for the field's response in a reduced basis): 10 s on 4 vCPUs (Intel Xeon)."]}}